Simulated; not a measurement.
{"formula": "Ag3(PF6)Br2", "space_group": "C2/m", "property": "effective masses", "method": {"name": "r²SCAN without spin–orbit coupling or phonons, as the bare bands' conductivity masses, averaged over each edge's carriers at 300 K", "program": "The DFT code and BoltzTraP2 26.3.1", "known_error": "In our tests against HSE06 with spin–orbit coupling, r²SCAN's mean masses were 8% off for the electrons of 12 semiconductors and 13% off for the holes of nine, which were mostly too light."}, "notes": ["A carrier's mass is the harmonic mean over directions.", "The distance to the next band is the least at one k-point, among the states within 0.1 eV of the edge.", "Coordinates of k are in the reciprocal axes of the conventional cell.", "The remaining notes are on the crystal's structure and ground state.", "r²SCAN puts Cu's and Ag's filled d levels too high, so such a compound's gap is typically 1 to 2 eV too narrow, and can close."], "caution": "Some of these results are doubtful; see the notes after them.", "values": {"electron_mass_mₑ": 0.48, "electron_masses_by_direction_mₑ": {"at 22° from the normal to the ab plane": 0.4, "along b": 0.49, "at 4° from [10−1]": 0.57}, "electron_density_of_states_mass_mₑ": 0.48, "effective_density_of_conduction_states_at_300_K_per_cm3": 8.3e+18, "conduction_bottom_at": "Γ", "distance_to_the_next_conduction_band_eV": 2.38, "hole_mass_mₑ": 1.1, "hole_masses_by_direction_mₑ": {"at 4° from the normal to the ab plane": 0.73, "along b": 0.98, "at 4° from a": 2.5}, "hole_density_of_states_mass_mₑ": 1.6, "effective_density_of_valence_states_at_300_K_per_cm3": 5e+19, "valence_top_at": "zone-boundary point k = (1, 0, −0.5)", "distance_to_the_next_valence_band_eV": 0.31}, "structure": {"cell": {"a": 13.484, "b": 6.785, "c": 4.58, "beta": 92.04}, "sites": [["Ag", "2a", 0, 0, 0], ["Ag", "4f", 0.25, 0.25, 0.5], ["P", "2d", 0, 0.5, 0.5], ["Br", "4i", 0.1894, 0, 0.1037], ["F", "4i", 0.4087, 0, 0.7182], ["F", "8j", 0.0554, 0.3306, 0.695]], "relaxed_in": "r²SCAN", "starting_structure": "a calculated one from the Alexandria database"}, "ground_state": {"method": "r²SCAN", "program": "dft", "energy_above_hull_meV_per_atom": 0, "magnetic_order": "none"}, "notes_on_the_results": {"notes": ["HSE06 puts the valence top at Γ, so the holes' masses may differ from these."]}, "run_times": {"this_property": ["r²SCAN single point with band energies (12 atoms, 48 k-points, bands at 74 k-points): 18 s on 4 vCPUs (Intel Xeon).", "r²SCAN single point with band energies, 4 runs (12 atoms, 48 k-points): from 6 s (bands at 277 k-points) to 14 s (bands at 257 k-points) on 16 vCPUs, summing to 36 s.", "BoltzTraP2, band interpolation and Boltzmann transport (12 atoms, 3 bands, 580 irreducible k-points): 5 s on 4 vCPUs (AMD EPYC).", "Together these used 11 vCPU-minutes."]}}